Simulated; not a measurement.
{"formula": "Ba2Au2Zn15", "space_group": "R-3m", "property": "Bader charges", "method": {"name": "r²SCAN, with Bader's analysis of the density", "program": "our DFT code", "known_error": "In our tests on over 100 crystals, our DFT code's and VASP's mean charges of an element differed by 0.01 e in the median, and by about 0.3 e at most, in perchlorates, where our DFT code's match a calculation with all the electrons."}, "notes": ["Sites are numbered by element in the order of the structure's list, and are given only where an element's atoms differ by 0.05 e or more.", "A Bader charge is not an oxidation state: in a salt it's usually smaller, and in an alloy it also counts how the atoms share the space.", "Our own script averages the atoms' charges, and gives any maximum of the density on a bond between two like atoms of a non-metal or metalloid to those atoms.", "Electrons between the atoms, as in an electride, count as an atom's unless the density has a maximum there.", "The values leave out spin–orbit coupling."], "structure": {"cell": {"a": 9.297, "c": 13.538}, "sites": [["Ba", "6c", 0, 0, 0.3446], ["Au", "6c", 0, 0, 0.1089], ["Zn", "9d", 0.5, 0, 0.5], ["Zn", "18f", 0.2814, 0, 0], ["Zn", "18h", 0.1651, 0.8349, 0.1742]], "relaxed_in": "r²SCAN", "starting_structure": "a calculated one from the Alexandria database"}, "values": {"mean_charges_e": {"Ba": 1.14, "Au": -0.76, "Zn": -0.05}, "charges_of_unlike_sites_e": {"Zn1": 0.07, "Zn2": -0.07, "Zn3": -0.09}, "mean_basin_volumes_Å3": {"Ba": 24.7, "Au": 21.8, "Zn": 16.3}}, "ground_state": {"method": "r²SCAN", "program": "our DFT code", "energy_above_hull_meV_per_atom": 101, "magnetic_order": "none"}, "run_times": {"this_property": ["Our DFT code, r²SCAN single point with Bader charges (19 atoms, 7×7×7 k-mesh): 33 s on 16 vCPUs (Intel Xeon)."]}}